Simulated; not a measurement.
{"formula": "MgS", "space_group": "R3m", "property": "surface energy and band edges", "of": {"face": "(1 1 -2 3)", "terminations": ["S, with Mg at 0.10 Å beneath it as cut", "Mg, with S at 0.10 Å beneath it as cut"], "pattern": "1 of 2 that end so"}, "method": {"name": "r²SCAN on a slab", "program": "dft"}, "notes": ["The cut breaks 9.7 Mg–S (2.45 to 2.46 Å) bonds per nm², for the two new faces together.", "The slab's two sides differ, so its energy and stress are their means, and any pair of numbers is in the order of the terminations.", "The slab is bare and stoichiometric. A learned potential (PET-OMat) chose its cut.", "The remaining notes are on the crystal's structure and ground state.", "The gap in r²SCAN is typically 20 to 30% too narrow, by our tests."], "caution": "Some of these results are doubtful; see the notes after them.", "structure": {"cell": {"a": 4.022, "c": 48.572}, "sites": [["Mg", "3a", 0, 0, 0], ["Mg", "3a", 0, 0, 0.1332], ["Mg", "3a", 0, 0, 0.2663], ["Mg", "3a", 0, 0, 0.3999], ["Mg", "3a", 0, 0, 0.5331], ["S", "3a", 0, 0, 0.0505], ["S", "3a", 0, 0, 0.1837], ["S", "3a", 0, 0, 0.317], ["S", "3a", 0, 0, 0.4505], ["S", "3a", 0, 0, 0.5836]], "relaxed_in": "r²SCAN", "starting_structure": "a calculated one from the Alexandria database", "slab": {"atoms": 90, "thickness_A": 18.0, "surface_cell": {"a": 6.97, "b": 16.36, "gamma": 94.1}}}, "values": {"mean_surface_energy_J_per_m2": null, "ionisation_energy_eV": null, "electron_affinity_eV": null}, "ground_state": {"method": "r²SCAN", "program": "dft", "energy_above_hull_meV_per_atom": 24, "magnetic_order": "none"}, "notes_on_the_results": {"notes": ["As cut, the slab has an electric field inside, from a polar cut or from charge that passes between its sides, and it wasn't relaxed. Another termination of this face needn't have one. Such a field tilts a slab's levels, and makes its energy depend on its thickness. So its figures are unreliable, and none is given as a value.", "The remaining notes are on the crystal's structure and ground state.", "The crystal lies 24 meV per atom above another structure of this formula, a measured one (COD 9008672) in space group Fm-3m."], "on_the_method": {"known_error": "None applies, since it gives no value."}}, "run_times": {"this_property": ["The learned potential PET-OMat, first guess at the structure, which DFT may not use (10 atoms): 7 s on 4 vCPUs (AMD EPYC).", "The learned potential PET-OMat, screening and relaxations of candidate slabs, 5 runs (at most 128 atoms): from 62 s (1 face) to 5.1 min (14 faces) on 16 vCPUs (AMD EPYC), summing to 11 min.", "r²SCAN relaxation in a fixed cell, 6 runs (cell with vacuum): from 12 s (60 atoms, 3 k-points, 4 steps) to 74 s (100 atoms, 2 k-points, 5 steps) on 16 vCPUs, summing to 3.5 min.", "r²SCAN single point, 24 runs: from 8 s (60 atoms, 2 k-points, cell with vacuum) to 6.0 min (100 atoms, 28 k-points, cell with vacuum) on 16 vCPUs, summing to 33 min.", "r²SCAN single point, 6 runs: from 14 s (10 atoms, 72 k-points) to 45 s (60 atoms, 2 k-points, cell with vacuum) on 4 vCPUs (Intel Xeon), summing to 2.8 min.", "r²SCAN single point with band energies, 3 runs (6 k-points, bands at 17 k-points, cell with vacuum): from 1.8 min to 5.3 min (both of those: 100 atoms) on 16 vCPUs, summing to 11 min.", "r²SCAN single point with band energies, 2 runs (10 atoms, bands at 1 k-point): 8 s (25 k-points) and 9 s (49 k-points) on 4 vCPUs (Intel Xeon).", "HSE06 single point with band energies (10 atoms, 25 k-points, bands at 1 k-point): 9 s on 16 vCPUs (Intel Xeon).", "HSE06 single point, 3 runs (60 atoms, 2 k-points, cell with vacuum): 50 s to 1.9 min each on 16 vCPUs, summing to 4.1 min.", "Together these used 17 vCPU-hours.", "These runs were for 8 cuts of its faces together."]}}